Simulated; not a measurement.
{"formula": "Ir5AuZn6", "space_group": "Immm", "property": "Mössbauer parameters", "of": {"nucleus": "197Au"}, "method": {"name": "r²SCAN", "program": "dft", "known_error": "Those of linear gold(I) were 11 to 38% too small, and those of square-planar gold(III) up to 1.9 mm/s off, most of all where the measured one is near zero."}, "notes": ["Spin–orbit coupling is left out, which can move the gradients at and beside Ir and Au. In our tests it moved some heavy elements' by next to nothing, and Bi's in Bi₂Se₃ by over half.", "Where the asymmetry is near 1, the signs and Vzz's axis say little."], "values": {"sites": {"Au": {"isomer_shift_mm_per_s": null, "quadrupole_splitting_mm_per_s": -0.57, "Vzz_1e21_V_per_m2": -4.78, "asymmetry": 0.87, "Vzz_axis": "along a"}}}, "structure": {"cell": {"a": 4.255, "b": 6.088, "c": 12.763}, "sites": [["Ir", "2a", 0, 0, 0], ["Ir", "4i", 0, 0, 0.3371], ["Ir", "4j", 0.5, 0, 0.1673], ["Au", "2d", 0.5, 0, 0.5], ["Zn", "4h", 0, 0.2605, 0.5], ["Zn", "8l", 0, 0.2445, 0.17]], "relaxed_in": "r²SCAN", "starting_structure": "a calculated one from the Alexandria database"}, "ground_state": {"method": "r²SCAN", "program": "dft", "energy_above_hull_meV_per_atom": 37, "magnetic_order": "none"}, "notes_on_the_results": {"notes": ["The parameters are for atoms at rest. Velocities are for the γ ray of 77.3 keV. The splitting has the sign of eQVzz, for the ground level's tabulated quadrupole moment Q of +547 mb (Stone, IAEA, INDC(NDS)-0833, 2021).", "At Au the isomer shift comes out as +1.13 mm/s.", "At Au, a coarser mesh of k-points changes the quadrupole splitting by 0.03 mm/s.", "By Löwdin's projections in the DFT code, Au's d orbitals hold 9.72 electrons, and dxy + dx²−y² − (dxz + dyz)/2 − dz² is 0.00, with z along the axis of Vzz. These counts move charge from anions to cations, so they compare only between sites with like neighbours, and to about 0.03 electron. A positive imbalance makes Vzz more positive, but uneven p orbitals, which aren't counted, often outweigh it.", "The isomer shift is against a source in Pt, from the density at the nucleus by a straight line that is fitted to the measured shifts of 12 sites. It misses those by nearly a fifth of their range, so the shift isn't given as a value.", "The remaining notes are on the crystal's structure and ground state.", "Spin–orbit coupling takes the ground state's density of states at the Fermi level from 0.34 to 0.42 per eV per atom."]}, "run_times": {"this_property": ["r²SCAN single point with electric field gradients (12 atoms, 1,125 k-points): 2.9 min on 4 vCPUs (Intel Xeon).", "r²SCAN single point with electric field gradients on a coarser k-mesh as a check (12 atoms, 540 k-points): 56 s on 4 vCPUs (Intel Xeon).", "r²SCAN single point (12 atoms, 540 k-points): 66 s on 4 vCPUs (Intel Xeon).", "Together these used 20 vCPU-minutes."]}}